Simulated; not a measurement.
{"formula": "Rb4Cd3Br10", "space_group": "I4/mmm", "property": "Bader charges", "method": {"name": "r²SCAN+rVV10, with Bader's analysis of the density", "program": "our DFT code", "known_error": "In our tests on over 100 crystals, our DFT code's and VASP's mean charges of an element differed by 0.01 e in the median, and by about 0.3 e at most, in perchlorates, where our DFT code's match a calculation with all the electrons."}, "notes": ["Sites are numbered by element in the order of the structure's list, and are given only where an element's atoms differ by 0.05 e or more.", "A Bader charge is not an oxidation state: in a salt it's usually smaller, and in an alloy it also counts how the atoms share the space.", "Our own script averages the atoms' charges, and gives any maximum of the density on a bond between two like atoms of a non-metal or metalloid to those atoms.", "The remaining notes are on the crystal's structure and ground state.", "The gap of a halide in r²SCAN+rVV10 is typically 25 to 35% too narrow, by our tests."], "structure": {"cell": {"a": 5.461, "c": 38.403}, "sites": [["Rb", "4e", 0, 0, 0.3019], ["Rb", "4e", 0, 0, 0.4321], ["Cd", "2a", 0, 0, 0], ["Cd", "4e", 0, 0, 0.1442], ["Br", "4c", 0, 0.5, 0], ["Br", "4e", 0, 0, 0.071], ["Br", "4e", 0, 0, 0.2139], ["Br", "8g", 0, 0.5, 0.1383]], "relaxed_in": "r²SCAN+rVV10", "starting_structure": "a calculated one from the Alexandria database"}, "values": {"mean_charges_e": {"Rb": 0.88, "Cd": 1.09, "Br": -0.68}, "charges_of_unlike_sites_e": {"Br1": -0.67, "Br2": -0.67, "Br3": -0.72, "Br4": -0.67}, "mean_basin_volumes_Å3": {"Rb": 30.5, "Cd": 16.4, "Br": 39.1}}, "ground_state": {"method": "r²SCAN+rVV10", "program": "our DFT code", "energy_above_hull_meV_per_atom": 37, "magnetic_order": "none"}, "run_times": {"this_property": ["Our DFT code, r²SCAN+rVV10 single point with Bader charges (17 atoms, 81 k-points): 63 s on 4 vCPUs (Intel Xeon)."]}}